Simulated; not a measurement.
{"formula": "CsKNa2Li12Si4O16", "space_group": "I4/m", "property": "electric field gradients and quadrupole couplings", "method": {"name": "r²SCAN", "program": "dft", "known_error": "In our tests on 74 crystals, 83 quadrupole couplings of various elements lay typically 10% from the measured ones, and within 25% four times in five, though small ones can be far off."}, "notes": ["The gradients are for atoms at rest. Vzz is the tensor's principal value of largest size. A coupling is the size of eQVzz/h, for the isotope's tabulated quadrupole moment Q (Stone, IAEA, INDC(NDS)-0833, 2021). A site's number counts its element's sites in the structure's order.", "The remaining notes are on the crystal's structure and ground state.", "The gap in r²SCAN is typically 20 to 30% too narrow, by our tests."], "structure": {"cell": {"a": 10.995, "c": 6.363}, "sites": [["Cs", "2a", 0, 0, 0], ["K", "2b", 0, 0, 0.5], ["Na", "4d", 0, 0.5, 0.25], ["Li", "8h", 0.0747, 0.289, 0], ["Li", "16i", 0.1135, 0.7572, 0.2585], ["Si", "8h", 0.2142, 0.5789, 0], ["O", "8h", 0.0979, 0.6716, 0], ["O", "8h", 0.1626, 0.4383, 0], ["O", "16i", 0.0956, 0.2058, 0.2846]], "relaxed_in": "r²SCAN", "starting_structure": "a calculated one from the Materials Project"}, "values": {"sites": {"Cs": {"Vzz_1e21_V_per_m2": 0.26, "asymmetry": 0.0, "isotope": "133Cs", "quadrupole_coupling_size_MHz": 0.022, "highest_NQR_line_MHz": 0.005}, "K": {"Vzz_1e21_V_per_m2": 2.27, "asymmetry": 0.0, "isotope": "39K", "quadrupole_coupling_size_MHz": 3.31, "highest_NQR_line_MHz": 1.66}, "Na": {"Vzz_1e21_V_per_m2": -0.42, "asymmetry": 0.0, "Vzz_axis": "along c", "isotope": "23Na", "quadrupole_coupling_size_MHz": 1.05, "highest_NQR_line_MHz": 0.523}, "Li1": {"Vzz_1e21_V_per_m2": -0.075, "asymmetry": 0.67, "isotope": "7Li", "quadrupole_coupling_size_MHz": 0.073, "highest_NQR_line_MHz": 0.039}, "Li2": {"Vzz_1e21_V_per_m2": 0.3, "asymmetry": 0.37, "isotope": "7Li", "quadrupole_coupling_size_MHz": 0.294, "highest_NQR_line_MHz": 0.15}, "Si": {"Vzz_1e21_V_per_m2": 0.98, "asymmetry": 0.58}, "O1": {"Vzz_1e21_V_per_m2": 4.32, "asymmetry": 0.2, "isotope": "17O", "quadrupole_coupling_size_MHz": 2.67, "highest_NQR_line_MHz": 0.795}, "O2": {"Vzz_1e21_V_per_m2": 4.16, "asymmetry": 0.19, "isotope": "17O", "quadrupole_coupling_size_MHz": 2.58, "highest_NQR_line_MHz": 0.767}, "O3": {"Vzz_1e21_V_per_m2": 4.02, "asymmetry": 0.16, "isotope": "17O", "quadrupole_coupling_size_MHz": 2.49, "highest_NQR_line_MHz": 0.743}}}, "ground_state": {"method": "r²SCAN", "program": "dft", "energy_above_hull_meV_per_atom": 0, "magnetic_order": "none"}, "run_times": {"this_property": ["r²SCAN single point with electric field gradients (36 atoms, 96 k-points): 9 s on 16 vCPUs (AMD EPYC)."]}}